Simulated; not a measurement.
{"formula": "ScIrPt2", "space_group": "P4/mmm", "property": "relaxed structure and formation energy", "method": {"name": "r²SCAN", "program": "our DFT code", "known_error": "On alloys and other crystals with few anions or none in our tests, it missed measured formation enthalpies by 0.05 eV per atom and volumes by 1.5% on average. Its competing phases and elements may have used any of our builds. Put on one zero, their energies agreed within 0.13 meV per atom in nine of ten, but about one magnetic run in fifty ended in another state."}, "notes": ["A learned potential took the relaxation's first steps, and DFT finished it. No distortion of lower symmetry was looked for, except any that an order of spins or orbitals brings, so the crystal may be unstable against one.", "The values with spin–orbit coupling rest on a further run, with no atom moved. All the others leave it out. In our tests on six compounds, our DFT code and VASP differed by 0.01 eV per atom on average in the coupling's effect on the formation energy.", "The hull is built from a list of measured and predicted phases of these elements, in the same method. Most of those were relaxed by a learned potential and then loosely by DFT, which in a few left the potential's cell as it was.", "In our tests the cohesive energies of 22 transition metals missed by 0.4 eV per atom on average, and a compound carries its elements' errors in proportion.", "The states at the Fermi level are averaged over about 0.1 eV.", "The formation energy is relative to hcp Sc (ferromagnetic in r²SCAN, unlike the real metal; the moments lower that metal by about 40 meV per Sc atom), fcc Ir and fcc Pt.", "Our list of phases has no other structure of this formula, so none was compared."], "values": {"formation_energy_eV_per_atom": -0.933, "energy_above_hull_meV_per_atom": 34, "cohesive_energy_eV_per_atom": 6.56, "band_gap_eV": 0.0, "states_at_fermi_level_per_eV_per_atom": 0.65, "unenhanced_sommerfeld_coefficient_mJ_per_K2_per_mol_of_atoms": 1.53, "density_g_per_cm3": 16.86, "volume_Å3_per_atom": 15.44, "magnetic_order": "none", "formation_energy_with_spin_orbit_eV_per_atom": -0.912, "band_gap_with_spin_orbit_eV": 0.0, "states_at_fermi_level_with_spin_orbit_per_eV_per_atom": 0.61, "dimensions_of_bonding": 3, "is_polar": false, "nearest_neighbours_Å": {"Pt–Pt": 2.78, "Sc–Ir": 2.78}, "neighbours": {"Sc": "4 Ir at 2.78 Å and 8 Pt at 2.80 Å [cuboctahedron]", "Ir": "4 Sc at 2.78 Å and 8 Pt at 2.80 Å [cuboctahedron]", "Pt": "4 Pt at 2.78 Å, 4 Sc at 2.80 Å and 4 Ir at 2.80 Å [cuboctahedron]"}, "shortest_distances_of_other_pairs_Å": {"Sc–Sc": 3.93, "Ir–Ir": 3.93}, "lowest_mixture_of_other_formulas": [{"formula": "ScPt3", "space_group": "Pm-3m", "share_of_atoms": 0.667, "formation_energy_eV_per_atom": -1.119, "structure_is_from": "the Materials Project"}, {"formula": "ScIr2", "space_group": "P6_3/mmc", "share_of_atoms": 0.2, "formation_energy_eV_per_atom": -0.848, "structure_is_from": "OQMD"}, {"formula": "ScIr7", "space_group": "Fm-3m", "share_of_atoms": 0.133, "formation_energy_eV_per_atom": -0.389, "structure_is_from": "Alexandria"}], "energy_above_that_mixture_meV_per_atom": 34}, "structure": {"cell": {"a": 3.93, "c": 4}, "sites": [["Sc", "1a", 0, 0, 0], ["Ir", "1c", 0.5, 0.5, 0], ["Pt", "2e", 0, 0.5, 0.5]], "relaxed_in": "r²SCAN", "before_relaxation": {"source": "a calculated one from the Alexandria database", "space_group": "P4/mmm", "cell": {"a": 3.96, "c": 4.022}, "sites": [["Sc", "1a", 0, 0, 0], ["Ir", "1c", 0.5, 0.5, 0], ["Pt", "2e", 0, 0.5, 0.5]]}}, "notes_on_the_results": {"notes": ["The ScIr₂ in the mixture lies 37 meV per atom below a measured form, which is in space group Fd-3m (COD 2310175).", "No lower state came from starting with parallel or opposed spins."]}, "run_times": {"relaxation_and_ground_state": ["The learned potential PET-MAD, first guess at the structure, which DFT may not use (4 atoms): 12 s on 4 vCPUs (AMD EPYC).", "Our DFT code, r²SCAN single point, 11 runs: from 3 s (4 atoms, 490 k-points, light settings) to 14 s (8 atoms, 294 k-points, spin-polarised, light settings) on 4 vCPUs (AMD EPYC), summing to 73 s.", "Our DFT code, r²SCAN relaxation (4 atoms, 588 k-points, 4 steps): 12 s on 4 vCPUs (AMD EPYC).", "Our DFT code, r²SCAN relaxation (4 atoms, 3,380 k-points, 6 steps): 12 s on 16 vCPUs (AMD EPYC).", "Our DFT code, r²SCAN single point with band energies (4 atoms, 686 k-points, bands at 307 k-points): 6 s on 4 vCPUs (AMD EPYC).", "Our DFT code, r²SCAN single point with density of states (4 atoms, 2,662 k-points): 9 s on 4 vCPUs (AMD EPYC).", "Our DFT code, r²SCAN+SOC single point with density of states (4 atoms, 2,662 k-points): 16 s on 16 vCPUs (AMD EPYC).", "Together these used 15 vCPU-minutes."]}}